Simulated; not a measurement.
{"formula": "KSrVSe4", "space_group": "P2_1/m", "property": "orbital make-up of the electronic states", "method": {"name": "r²SCAN+rVV10, with Löwdin's projections of the states", "program": "our DFT code", "known_error": "In our tests on 61 crystals, our DFT code and VASP agreed within 0.05 eV on a centre and 1 point on a share nine times in ten, but another choice of orbitals often changes a share by 10 to 60% of itself, and typically moves a centre by 0.1 eV, or by 0.3 for an early metal's d and 0.7 for a metal's p."}, "notes": ["Our DFT code projects the states on free atoms' orbitals, made orthogonal by Löwdin's method, and our own script averages over energy, so counts and shares are approximate.", "A shell's centre is the mean energy of the middle 80% of its filled states, over all its element's atoms, and its marks are the means around their 10% and 90% points. Its count includes its share of the bonds, so a formally empty shell has one too.", "Energies are from the valence-band top, and states are counted down to −17 eV. A shell may have gaps between its marks, so its centre is a mean and needn't be a level. Weight in a distant band can pull a mark far out, and the centre too.", "The shares of the highest filled and the lowest empty state are means over any states that are degenerate with them. Those within 0.3 eV can differ, since a flatter band nearby can outweigh that state.", "The rest of the states lies in shells that aren't named, such as most elements' outer s, or in no orbital, as between the atoms. Most metals' empty p shells aren't projected on, so their neighbours' counts and shares take in part of that weight.", "The empty d shell of Sr is projected on for the shares, and not for the counts.", "The d shell of Sr is wide enough to take in part of the neighbours' states, so its weight in the filled states can be too high.", "These states are calculated without spin–orbit coupling, which would split Se 4p.", "The remaining notes are on the crystal's structure and ground state.", "The gap in r²SCAN+rVV10 is typically 20 to 30% too narrow, by our tests."], "structure": {"cell": {"a": 6.889, "b": 6.906, "c": 8.99, "beta": 108.12}, "sites": [["K", "2e", 0.2134, 0.25, 0.4257], ["Sr", "2e", 0.2711, 0.25, 0.9545], ["V", "2e", 0.7001, 0.25, 0.802], ["Se", "2e", 0.8788, 0.25, 0.0614], ["Se", "2e", 0.9037, 0.25, 0.6469], ["Se", "4f", 0.4851, 0.5077, 0.7489]], "relaxed_in": "r²SCAN+rVV10", "starting_structure": "a calculated one from the Alexandria database"}, "values": {"filled_shells": {"K 3p": {"electrons_per_atom": 6.0, "centre_eV": -13.3, "lower_mark_eV": -13.4, "upper_mark_eV": -13.1}, "V 3d": {"electrons_per_atom": 3.8, "centre_eV": -2.26, "lower_mark_eV": null, "upper_mark_eV": -1.6}, "Se 4p": {"electrons_per_atom": 4.8, "centre_eV": -1.91, "lower_mark_eV": -3.1, "upper_mark_eV": -0.6}}, "shares_within_0.3_eV_of_the_valence_band_top_percent": {"Se 4p": 93, "Sr 4d": 3, "V 3d": 3, "the rest": 2}, "shares_within_0.3_eV_of_the_conduction_band_bottom_percent": {"V 3d": 72, "Se 4p": 20, "Sr 4d": 3, "the rest": 5}, "shares_of_the_highest_filled_state_percent": {"Se 4p": 96, "Sr 4d": 2, "V 3d": 2, "the rest": 1}, "shares_of_the_lowest_empty_state_percent": {"V 3d": 77, "Se 4p": 14, "Sr 4d": 3, "the rest": 6}}, "ground_state": {"method": "r²SCAN+rVV10", "program": "our DFT code", "energy_above_hull_meV_per_atom": 0, "magnetic_order": "none"}, "notes_on_the_results": {"notes": ["Part of V 3d lies far down, among the s bands, which pull its lower mark down to −4.6 eV, so that isn't given as a value.", "The highest energy at which K 3p holds most of the states is −13.19 eV, and the next band begins 0.40 eV above that."]}, "run_times": {"this_property": ["Our DFT code, r²SCAN+rVV10 single point with density of states, 2 runs (14 atoms, 48 k-points, 504-point k-mesh for the density of states): 34 to 82 s each on 16 vCPUs.", "Of these, the runs added for the analysis of the shells (methods run: r²SCAN+rVV10) used 22 vCPU-minutes.", "Of these, the runs added for the analysis of the band edges (methods run: r²SCAN+rVV10) used 9.1 vCPU-minutes.", "A calculation may also rest on runs that weren't added for it."]}}